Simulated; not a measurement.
{"reaction": "BCl3(SMe2) → BCl3 + Me2S", "what": "Loss of SMe2 from trichloro(dimethyl sulfide)boron as a neutral molecule, in the gas", "ligands": {"SMe2": "dimethyl sulfide"}, "about": "Each species is calculated as one uncharged molecule in vacuum, in its lowest form found, whatever its form in a real solid, liquid or vapour. Molecules are chosen to fill series, and some have never been made.", "series": ["Loss of SMe2 from MCl3(SMe2) as a neutral molecule, in the gas", "Loss of L from BCl3L as a neutral molecule, in the gas", "Loss of SMe2 from B(SMe2)Z3 as a neutral molecule, in the gas"], "method": {"program": "The DFT code, in Gaussian basis sets, with all electrons and scalar relativity (X2C).", "structures": "Shapes, conformers and spins were searched with the learned potential OrbMol-v2. The lowest few of each spin were then relaxed in PBE0-D3(BJ), which also gave the harmonic vibrations. That used x2c-TZVPPall on C and H, and the energies' basis on other atoms.", "energies": "Single points on those structures, each with a search for lower electronic states, in x2c-TZVPPall (quadruple zeta from K on) with added diffuse functions, and with no counterpoise correction. Open shells are unrestricted, and so is a singlet where that lowers it. Each species has the spin that is lowest in ωB97M-V, which is the main method. ωB97M(2) is a double hybrid.", "CCSD(T)": "On restricted Hartree–Fock orbitals, in x2c-TZVPPall, plus MP2's change on going to x2c-QZVPPall with added diffuse functions. Hf to Hg instead have cc-pwCVTZ-PP and cc-pwCVQZ-PP, with core potentials. The valence is correlated, with any shells just under it, and the rest is frozen. It isn't extrapolated to a complete basis.", "thermal_terms": "An ideal gas at 1 bar, of rigid rotors with PBE0-D3(BJ)'s unscaled harmonic vibrations. The entropy of modes under about 100 cm⁻¹ is damped by Grimme's formula. Only one conformer counts, so entropies and free energies of floppy molecules are rough. All the methods share these terms, and the spin–orbit shift.", "charges_and_bond_orders": "Intrinsic charges and spin populations come from the DFT code's own form of intrinsic atomic orbitals, and bond orders are Wiberg–Mayer indices in similar orbitals.", "spin_orbit_coupling": "Only degenerate radicals' first-order lowering is counted, from their PBE0 orbitals, or for a free atom from the DFT code's built-in PBE atom."}, "check_against_measurements": "On 25 measured binding enthalpies of neutral ligands (mostly CO on transition metals, and amines and ethers on group 13), ωB97M-V is off by a mean of 13 kJ/mol (12%), and misses the marks that were set beforehand. Its changes between like molecules are 52% off, and 23 of the 27 clear ones have the right sign. The other methods' mean errors are PBE0-D3(BJ) 14% (a miss), r²SCAN-D4 17% (a miss), ωB97M(2) 27% (a miss), CCSD(T) 9.9% on 18. CCSD(T)'s leaves out 2 cases with a free Cu atom or opposed spins, withheld by a rule made after this check showed that such values can be far off.", "check_of_the_search": "Of 139 random reactions that were searched again, with 2.5 times the effort and other random starts, 0 of 263 species and 2 of 32 saddles came out over 4 kJ/mol lower. The largest fall in a barrier was 41 kJ/mol (13%). The reaction enthalpies moved by a mean of 0.1 kJ/mol (0.04%). That leaves out 1 whose repeat hadn't ended.", "products_less_reactants": {"enthalpy_at_298_K_kJ_per_mol": {"ωB97M-V": 64.5, "PBE0-D3(BJ)": 73.5, "r²SCAN-D4": 67.1, "ωB97M(2)": 64.9, "CCSD(T)": 63.8}, "agreement": "The 5 values agree on its sign. They span 10 kJ/mol, or 15% of ωB97M-V's.", "its_parts_kJ_per_mol": {"ωB97M-V electronic energy": 70.2, "spin–orbit shift": 0.0, "PBE0-D3(BJ) zero-point energy": -6.1, "heating to 298 K": 0.4}, "PBE0-D3(BJ)_entropy_at_298_K_J_per_mol_K": 162, "ωB97M-V_Gibbs_energy_at_1_bar_kJ_per_mol": {"298 K": 16, "500 K": -17, "700 K": -49}, "D3(BJ)_dispersion's_part_of_PBE0's_value_kJ_per_mol": 19.8}, "the_broken_bond_in_PBE0-D3(BJ)": {"ligand": "SMe2", "distances_Å": {"B–S": 1.997}, "bond_order": 0.76, "relaxed_force_constant_N_per_m": 115, "ligand's_intrinsic_charge_e": 0.57, "ligand's_Bader_charge_e": 0.19, "electronic_energy_to_part_the_unrelaxed_fragments_kJ_per_mol": 176, "their_relaxation_afterwards_kJ_per_mol": {"the rest": -93, "the ligand": -3}}, "ceilings_on_the_rate": {"method": "A rough ceiling, as no path was searched: the equilibrium constant, times the rate at which the two products would rejoin if every collision of hard spheres 5 Å across did so, and at most kT/h. A barrier to rejoining, a change of spin or the need to line up makes the real rate lower, perhaps by powers of ten. It's the forward rate alone, in the high-pressure limit, so a small molecule at a reactor's pressure can be far slower, and a surface far faster. The rates aren't checked against measurements, and an error of 10 kJ/mol changes one 8-fold at 300 °C. The methods share their entropies, whose error can be tenfold too, and isn't in the spread.", "200 °C": {"log10_of_the_rate_per_s": {"ωB97M-V": 11.2, "PBE0-D3(BJ)": 10.2, "r²SCAN-D4": 10.9, "ωB97M(2)": 11.1, "CCSD(T)": 11.3}, "spread_across_methods_in_powers_of_ten": 1.1, "in_ωB97M-V": {"set_by": "the products' parting", "ΔH_kJ_per_mol": 62, "log10_of_the_prefactor_of_exp(−ΔH/RT)_per_s": 18.0}}, "300 °C": {"log10_of_the_rate_per_s": {"ωB97M-V": 12.4, "PBE0-D3(BJ)": 11.5, "r²SCAN-D4": 12.1, "ωB97M(2)": 12.3, "CCSD(T)": 12.4}, "spread_across_methods_in_powers_of_ten": 0.9, "in_ωB97M-V": {"set_by": "the products' parting", "ΔH_kJ_per_mol": 60, "log10_of_the_prefactor_of_exp(−ΔH/RT)_per_s": 17.8}}, "400 °C": {"log10_of_the_rate_per_s": {"ωB97M-V": 13.1, "PBE0-D3(BJ)": 12.5, "r²SCAN-D4": 13.0, "ωB97M(2)": 13.1, "CCSD(T)": 13.1}, "spread_across_methods_in_powers_of_ten": 0.7, "at the cap that kT/h sets": ["ωB97M-V", "ωB97M(2)", "CCSD(T)"]}}, "species": [{"species": "BCl3(SMe2)", "name": "trichloro(dimethyl sulfide)boron", "formula": "C2H6BCl3S", "spin": "singlet", "starts_relaxed": {"by the learned potential": 32, "by DFT, until clearly higher": 2}, "in_PBE0-D3(BJ)": {"bonds_to_the_centre": [{"ligand": "Cl", "count": 3, "distances_Å": {"B–Cl": 1.823}, "bond_order": 0.99, "relaxed_force_constant_N_per_m": 236, "ligand's_intrinsic_charge_e": -0.19}, {"ligand": "SMe2", "count": 1, "distances_Å": {"B–S": 1.997}, "bond_order": 0.76, "relaxed_force_constant_N_per_m": 115, "ligand's_intrinsic_charge_e": 0.57}], "angles_degrees": {"Cl–B–Cl": [113, 114], "Cl–B–S": [103, 109]}, "centre's_charge_e": {"intrinsic": -0.01, "Bader": 1.92}, "dipole_moment_D": 6.15, "highest_filled_level_eV": -8.06, "orbital_gap_eV": 7.52, "zero_point_energy_kJ_per_mol": 225.2, "entropy_at_298_K_J_per_mol_K": 410, "strongest_harmonic_infrared_bands_[cm⁻¹,km/mol]": [[613, 149], [783, 187], [794, 182], [1059, 17], [1470, 20]], "atoms_Å": "B 0.000 0.000 0.000; Cl 0.471 1.622 -0.688; Cl -1.729 -0.452 -0.348; Cl 0.493 -0.216 1.739; C 0.721 -1.078 -2.672; S 1.038 -1.421 -0.945; C 2.730 -0.865 -0.788; H 0.939 -0.032 -2.880; H -0.334 -1.282 -2.842; H 1.334 -1.743 -3.278; H 3.371 -1.527 -1.367; H 2.983 -0.928 0.269; H 2.807 0.166 -1.130"}}, {"species": "BCl3", "name": "boron trichloride", "formula": "BCl3", "spin": "singlet", "starts_relaxed": {"by the learned potential": 16, "by DFT, until clearly higher": 3}, "in_PBE0-D3(BJ)": {"bonds_to_the_centre": [{"ligand": "Cl", "count": 3, "distances_Å": {"B–Cl": 1.737}, "bond_order": 1.21, "relaxed_force_constant_N_per_m": 364, "ligand's_intrinsic_charge_e": -0.05}], "angles_degrees": {"Cl–B–Cl": [120]}, "centre's_charge_e": {"intrinsic": 0.14, "Bader": 2.07}, "dipole_moment_D": 0.0, "highest_filled_level_eV": -9.11, "orbital_gap_eV": 7.33, "zero_point_energy_kJ_per_mol": 20.2, "entropy_at_298_K_J_per_mol_K": 290, "strongest_harmonic_infrared_bands_[cm⁻¹,km/mol]": [[252, 1], [456, 4], [973, 698]], "atoms_Å": "B 0.000 0.000 0.000; Cl 0.455 -1.062 -1.298; Cl -0.005 1.720 -0.246; Cl -0.449 -0.658 1.544"}}, {"species": "Me2S", "name": "dimethyl sulfide", "formula": "C2H6S", "smiles": "CSC", "spin": "singlet"}], "run_times": ["search over shapes, conformers and spins, with the learned potential OrbMol-v2, 3 runs (4 to 13 atoms): 14 to 67 s each on 4 vCPUs (AMD EPYC).", "PBE0-D3(BJ) relaxations and vibrations, in the DFT code (13 atoms): 177 s on 8 vCPUs (AMD EPYC).", "single points in four functionals, with PBE0's charges and bond orders, in the DFT code (13 atoms): 65 s on 8 vCPUs (AMD EPYC).", "PBE0-D3(BJ) relaxations and vibrations, in the DFT code, 2 runs (4 to 9 atoms): 12 to 41 s each on 4 vCPUs (AMD EPYC).", "single points in four functionals, with PBE0's charges and bond orders, in the DFT code, 2 runs (4 to 9 atoms): 14 to 29 s each on 4 vCPUs (AMD EPYC).", "CCSD(T) in a triple-zeta basis, and MP2 in a quadruple-zeta one, in the DFT code (13 atoms): 130 s on 16 vCPUs (AMD EPYC).", "CCSD(T) in a triple-zeta basis, and MP2 in a quadruple-zeta one, in the DFT code, 2 runs (4 to 9 atoms): 7 to 10 s each on 8 vCPUs (AMD EPYC).", "PBE0-D3(BJ) single points of the two unrelaxed fragments, in the DFT code (4 atoms): 11 s on 4 vCPUs (AMD EPYC)."]}